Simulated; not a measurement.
{"step": "BHCl2* → BCl2* + H*", "face": "Cu(111)", "about": "Part of a network of reactions for the thermal atomic layer deposition of Cu on itself. The slab was cut from the crystal at rev-vdW-DF2's lattice (a = 3.608 Å), and is 6.2 Å thick, with its lowest 50% of atoms held. In rev-vdW-DF2's tests of this slab with Cl, CO and an adatom, a finer k-mesh than the energies' moved an energy of adsorption by up to 0.02 eV (1.4%), a wider cell (where the site was the same) by 0.03 eV (2.2%), and more held layers by 0.04 eV (3.0%), where the percentages are of those energies' mean size.", "method": "Plane-wave PAW DFT in our DFT code. rev-vdW-DF2 made the structures and vibrations, from starts that learned potentials proposed, and r²SCAN+rVV10, optB88-vdW and RPBE are single points on those structures. optB88-vdW is close kin to rev-vdW-DF2, so their agreement shows little, and RPBE has no dispersion, so it binds large fragments too weakly. A star marks what is adsorbed. Each fragment is alone in its cell on a clean face, where a film that grows is crowded and rough. Energies are electronic, with no zero-point energy unless they say so. The slab is Cu64, with its lowest 32 atoms held, in a cell of 0.90 nm² by 22.5 Å, with a dipole correction. Its k-mesh is 2×2 shifted for structures and 4×4 shifted for energies, which are extrapolated from a Gaussian smearing of 0.2 eV. Each energy had a search for lower electronic states. rev-vdW-DF2's also tested for a magnet, and the other methods have spin only where it found one. Wavenumbers are with the slab held still, so by the reduced mass the stretch of a bond to one of its atoms is too low, by up to about half where that atom is much the lighter. Reactants and products are each at their lowest found, and apart, from runs that aren't among those timed here. Free molecules and solids were relaxed in rev-vdW-DF2 too, in cells and meshes of their own, and each method has one cutoff for them and the slab. Atoms count as bonded within 1.22 times the sum of their covalent radii plus 0.1 Å, and hollows of different stacking aren't told apart.", "search": "The learned potential PET-MAD began 18 scans and 40 guesses with the bonds half made, and refined the lowest, which it also tried at 24 other places. Another learned potential climbed from 32 copies of the lowest tops. DFT tried 4 of the lowest paths, and a lower one may exist. Moves between sites and conformers are taken to be faster than the step. One calculator jumped between all these structures, which is the likely cause of any warning on its trajectory's energy.", "known_errors": ["Against 15 barriers of small molecules on Ru, Rh, Ir and NiAl, derived from measurements (three are those of functionals that match molecular beams, one of them RPBE), the mean absolute error was 0.41 eV (46% of the mean size) in rev-vdW-DF2, 0.50 (55%) in r²SCAN+rVV10, 0.35 (39%) in optB88-vdW and 0.16 (18%) in RPBE. On average rev-vdW-DF2 put the 7 from the gas 0.56 eV (77%) too low, the 5 splittings on the surface 0.29 eV (31%) too low and the 3 recombinations 0.28 eV (22%) too high. In rev-vdW-DF2, 29 differences between them of over 0.2 eV (0.87 on average) were 58% off, and 86% had the right sign. So rev-vdW-DF2 missed our pass mark (0.2 eV and 25%, with differences under 50% off and 85% right in sign). RPBE met it. Trends between faces are barely tested. No measured case had a halogen, a precursor or a large ligand, or was on Mo or a silicide.", "A random 162 steps were searched again on PET-MAD alone, about three times as hard and from another seed. In rev-vdW-DF2 its top was over 0.1 eV lower (about 14% of a typical barrier) in 24, and that much higher in 11. Only 10 of the lower ones were converged saddles that lead to the products, and those were at most 0.5 eV lower.", "As a test of the program alone, VASP made r²SCAN+rVV10 single points on the same structures for 1099 steps of smaller fragments without spin. Its barriers differed from our DFT code's by a mean 0.004 eV (0.6% of their mean size), and by at most 0.03."], "outcome": "The top is a saddle that was converged on DFT's forces, with a negative curvature along its mode. DFT relaxations from its two sides gave the structures before and after it. Those could stop at 0.05 eV/Å, so either may be a shelf and no true minimum.", "top_above_the_reactants_eV": {"rev-vdW-DF2": 0.57, "r²SCAN+rVV10": 0.61, "optB88-vdW": 0.59, "RPBE": 0.53, "range": "0.08 eV, 14% of their mean size (0.04 eV without RPBE)"}, "top_above_the_free_molecule_eV": {"rev-vdW-DF2": -0.1, "r²SCAN+rVV10": -0.45, "optB88-vdW": -0.03, "RPBE": 0.8, "range": "1.25 eV, 362% of their mean size (0.42 eV without RPBE)", "signs": "differ, but only by RPBE's"}, "reaction_energy_eV": {"rev-vdW-DF2": 0.28, "r²SCAN+rVV10": 0.3, "optB88-vdW": 0.28, "RPBE": 0.19, "range": "0.11 eV, 42% of their mean size (0.02 eV without RPBE)", "signs": "agree"}, "rates": {"about": "By transition-state theory, at kT/h over the highest in free energy of the top and the two sides, with no tunnelling, diffusion or count of equivalent paths. Where two fragments meet, a constant is per site, and is to be multiplied by both coverages. The adsorbate's atoms vibrate harmonically on a rigid slab, with imaginary modes and those under 50 cm⁻¹ raised to that, which understates the entropy of what is loosely bound.", "°C": [200, 300, 400], "forward": {"rev-vdW-DF2_zero_point_change_to_the_top_eV": -0.12, "rev-vdW-DF2_prefactor_over_the_top_at_300_°C_per_s": "2.5e+13", "log10_rate_constant_per_s": {"rev-vdW-DF2": [8.4, 9.4, 10.0], "r²SCAN+rVV10": [8.0, 9.0, 9.8], "optB88-vdW": [8.2, 9.2, 9.9], "RPBE": [8.9, 9.8, 10.4], "range": [0.9, 0.8, 0.6], "range_without_RPBE": [0.4, 0.4, 0.2]}}, "backward": {"rev-vdW-DF2_zero_point_change_to_the_top_eV": -0.04, "rev-vdW-DF2_prefactor_over_the_top_at_300_°C_per_s": "9.6e+12", "log10_rate_constant_per_s": {"rev-vdW-DF2": [10.1, 10.7, 11.1], "r²SCAN+rVV10": [10.0, 10.6, 11.0], "optB88-vdW": [10.0, 10.5, 11.0], "RPBE": [9.7, 10.3, 10.8], "range": [0.4, 0.4, 0.3], "range_without_RPBE": [0.1, 0.2, 0.1]}}, "from_the_gas": {"about": "Of an ideal gas that is trapped at every collision, and then either leaves or takes this step, on 15 sites a nm².", "collisions_per_site_and_s_at_10_Pa": [8900.0, 8100.0, 7400.0], "log10_chance_per_collision": {"rev-vdW-DF2": [-1.4, -1.5, -1.6], "r²SCAN+rVV10": [0.0, 0.0, 0.0], "optB88-vdW": [-2.1, -2.1, -2.1], "RPBE": [-10.9, -9.4, -8.3], "range": [10.9, 9.4, 8.3], "range_without_RPBE": [2.1, 2.1, 2.1]}}}, "in_rev-vdW-DF2": {"apart": {"BHCl2*": "Cl to 1 Cu (×2); B to 3 Cu; H to 1 Cu", "BCl2*": "B to 2 Cu", "H*": "H to 3 Cu"}, "along_the_path": {"before": {"eV_against_the_top_on_the_structures_mesh": -0.5, "parting_B2–H3_Å": 1.26, "bonded": "B to 2 Cu; H to 1 Cu; Cl to 1 Cu"}, "top": {"eV_against_the_top_on_the_structures_mesh": 0.0, "parting_B2–H3_Å": 1.92, "bonded": "B to 2 Cu; H to 1 Cu"}, "after": {"eV_against_the_top_on_the_structures_mesh": -0.28, "parting_B2–H3_Å": 2.89, "bonded": "B to 2 Cu; H to 3 Cu"}}, "at_the_top": {"bonds_to_the_slab_Å": {"B2–Cu(s)": [2.02, 2.25], "H3–Cu(s)": [1.57]}, "own_bonds_Å": {"Cl1–B2": 1.8, "B2–Cl4": 1.82}, "bader_charge_e": -0.39, "bader_charges_e": {"Cl1": -0.66, "B2": 1.1, "H3": -0.18, "Cl4": -0.65}, "work_function_eV": {"clean": 5.02, "with_it": 5.06}, "d_band_centre_of_the_bonded_atoms_when_clean_eV": -2.44, "largest_move_of_a_slab_atom_Å": 0.08, "wavenumbers_cm-1": "737i 24 43 65 84 146 295 315 393 667 724 1579", "structure_Å": "Cl1 0.00 0.00 2.79; B2 1.21 0.81 1.74; H3 0.43 2.52 1.31; Cl4 2.71 1.34 2.62; Cu(s) 1.93 -0.49 0.05; Cu(s) 0.68 1.69 0.00"}}, "notes": ["In RPBE the reactant lies above the free molecule at this structure, so that method's rates here mean little.", "No barrier was sought between the gas and its adsorbed state."], "run_times": ["a search for a fragment's poses with the learned potential PET-MAD (68 atoms): 391 s on 16 vCPUs (AMD EPYC).", "a search for a step's saddles with the learned potential PET-MAD (68 atoms): 899 s on 16 vCPUs (Intel Xeon).", "rev-vdW-DF2 search for a saddle and its ends in our DFT code, with the learned potential PET-MAD choosing the steps, 2 runs (68 atoms): 443 to 713 s each on 16 vCPUs (AMD EPYC).", "rev-vdW-DF2 relaxation of a slab in our DFT code (64 atoms): 33 s on 16 vCPUs (AMD EPYC).", "rev-vdW-DF2 single point on a slab in our DFT code, with a search for lower electronic states, 3 runs (64 to 68 atoms): 61 to 784 s each on 16 vCPUs (AMD EPYC, Intel Xeon).", "r²SCAN+rVV10 single point on a slab in our DFT code, with a search for lower electronic states, 2 runs (64 to 68 atoms): 153 to 156 s each on 16 vCPUs (AMD EPYC).", "optB88-vdW single point on a slab in our DFT code, with a search for lower electronic states, 2 runs (64 to 68 atoms): 51 to 61 s each on 16 vCPUs (AMD EPYC).", "RPBE single point on a slab in our DFT code, with a search for lower electronic states, 2 runs (64 to 68 atoms): 42 to 48 s each on 16 vCPUs (AMD EPYC).", "searches for saddles and their ends with a learned potential, and not DFT (68 atoms): 10 s on one shared H100.", "rev-vdW-DF2 force constants of an adsorbate by finite differences in our DFT code (68 atoms): 398 s on 16 vCPUs (Intel Xeon)."]}